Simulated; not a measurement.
{"formula": "NdMo6Se8", "space_group": "R-3", "property": "optical response and colour of a metal", "method": {"name": "r²SCAN", "program": "our DFT code", "known_error": "In our tests on 21 metals, its reflectance near 633 nm missed the measured one by 4 percentage points in the median, but by 19 to 28 in copper, TiN and AuAl₂, and in an earlier test by 38 in VN."}, "notes": ["The spectrum is that of independent particles, without local fields or spin–orbit coupling. The free electrons' damping isn't calculated, but taken as 0.1 eV. The transitions between bands are smeared by 0.1 eV, and their lifetimes, which would smooth peaks and dips, are left out.", "A reflectance is a flat surface's at normal incidence, and the colour is that of its mirror reflection in daylight. They and ε are means over polarisations. The film is free-standing and has that mean ε, and the sunlight is AM1.5G. The sphere is far smaller than the wavelength, and a value for a range is a mean over photon energy.", "The 4f electrons of Nd are held in the core, so every transition from or to them is missing.", "The lowest plasmon is taken as the first energy at which ε₁ rises through zero with an ε₂ under 2, or under 5 if that zero is sharp. The strongest peak of energy loss can lie far higher. Over 8 eV ε₁ often grazes zero, so the plasmon can be many eV wide, and another zero could have counted. Its energy hasn't been tested against measurement.", "The remaining notes are on the crystal's structure and ground state.", "Nd is calculated as trivalent, with its 4f electrons held in the core, so their moment and levels are left out. Its PAW file is pslibrary's, regenerated with an added f projector that was set by agreement with VASP."], "structure": {"cell": {"a": 9.544, "c": 11.987}, "sites": [["Nd", "3a", 0, 0, 0], ["Mo", "18f", 0.0156, 0.168, 0.4078], ["Se", "6c", 0, 0, 0.2412], ["Se", "18f", 0.0023, 0.6283, 0.7491]], "relaxed_in": "r²SCAN", "starting_structure": "a calculated one from the Materials Project"}, "values": {"unscreened_plasma_energy_of_free_electrons_eV": 1.21, "least_unscreened_plasma_energy_over_polarisations_eV": 0.82, "polarisation_of_plasmon_and_onset": "along c", "lowest_plasmon_eV": 19.89, "interband_onset_eV": null, "reflectance_percent": {"450 nm": 43, "550 nm": 42, "633 nm": 43, "650 nm": 43}, "permittivity_at_633_nm": {"ε1": 18, "ε2": 11}, "interband_ε2": {"0.5 eV": 7.4, "0.75 eV": 4.0, "1 eV": 2.5, "1.25 eV": 3.9, "1.5 eV": 4.6, "2 eV": 11, "3 eV": 13, "5 eV": 13}, "colour_CIELAB": {"L*": 71, "a*": 1, "b*": -1, "C*": 1}, "sunlight_absorbed_by_an_opaque_piece_percent": 60, "daylight_through_a_10_nm_film_percent": 30, "width_of_hyperbolic_range_eV": 0.0, "absorption_of_a_small_sphere_in_water_um2_per_um3": {"400 to 700 nm": 6.7, "700 to 1350 nm": 1.4}, "mean_interband_ε2_from_800_to_2500_nm": 3.8}, "ground_state": {"method": "r²SCAN", "program": "our DFT code", "energy_above_hull_meV_per_atom": 0, "magnetic_order_without_4f_moments": "none"}, "notes_on_the_results": {"notes": ["The free electrons' plasma energy is 1.21 eV (0.8 across c and 1.7 along c). The plasmon is given for light polarised along c, where the crystal conducts best. That polarisation's ε₁ first rises through zero at 0.43 eV, but with an ε₂ of 9.2 that is too damped to count as a plasmon. The lowest zero that is sharp, or has little loss, is the plasmon at 19.89 eV.", "Up to 8 eV, the mean ε₂ of the transitions between bands has a local peak of 19 at 3.9 eV. For light polarised along c, the ε₂ of the transitions between bands is already over 1 at 0.3 eV, the lowest energy that is looked at, so no onset is given. A clear window, in which it stays under 1 just above the plasmon, is looked for only where the plasmon lies under 5 eV.", "At 633 nm, depending on the polarisation, it reflects 44% across c and 41% along c, a contrast of 4 points by the unrounded values.", "The absorption of a small sphere of it in water has no strong, clear peak between 0.5 and 5 eV, but rises to 41 μm² per μm³ by 5 eV. The sphere's plasmon needs ε₁ near −3.5 and a small ε₂.", "From 4.11 eV to 4.76 eV, ε₁ is negative for one polarisation and positive for another, and that is the widest of several such stretches. But to count as hyperbolic it has to be larger in size than ε₂ in both, and no such range is 0.05 eV wide. Within that stretch it comes nearest at 4.52 eV, where ε is 1.9 + 15i across c and −1.8 + 16i along c.", "The remaining notes are on the crystal's structure and ground state.", "The ground state's Fermi level lies about 0.2 eV below a gap of about 0.9 eV, with 1 hole between them for every 15 atoms."]}, "run_times": {"this_property": ["Our DFT code, r²SCAN single point with independent-particle optics (15 atoms, 200 k-points, 237 bands, k·p interpolation between the k-points): 71 s on 16 vCPUs (AMD EPYC)."]}}